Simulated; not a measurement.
{"formula": "Sr4Pd", "space_group": "I4/mmm", "property": "Bader charges", "method": {"name": "r²SCAN+rVV10, with Bader's analysis of the density", "program": "our DFT code", "known_error": "In our tests on over 100 crystals, our DFT code's and VASP's mean charges of an element differed by 0.01 e in the median, and by about 0.3 e at most, in perchlorates, where our DFT code's match a calculation with all the electrons."}, "notes": ["Sites are numbered by element in the order of the structure's list, and are given only where an element's atoms differ by 0.05 e or more.", "A Bader charge is not an oxidation state: in a salt it's usually smaller, and in an alloy it also counts how the atoms share the space.", "Our own script averages the atoms' charges, and gives any maximum of the density on a bond between two like atoms of a non-metal or metalloid to those atoms.", "Electrons between the atoms, as in an electride, count as an atom's unless the density has a maximum there."], "values": {"mean_charges_e": {"Sr": 0.66, "Pd": -2.64}, "charges_of_unlike_sites_e": {"Sr1": 0.91, "Sr2": 0.41}, "mean_basin_volumes_Å3": {"Sr": 41.3, "Pd": 61.0}}, "structure": {"cell": {"a": 6.069, "c": 12.283}, "sites": [["Sr", "4c", 0, 0.5, 0], ["Sr", "4e", 0, 0, 0.243], ["Pd", "2a", 0, 0, 0]], "relaxed_in": "r²SCAN+rVV10", "starting_structure": "a calculated one from the Open Quantum Materials Database"}, "ground_state": {"method": "r²SCAN+rVV10", "program": "our DFT code", "energy_above_hull_meV_per_atom": 7, "magnetic_order": "none"}, "run_times": {"this_property": ["Our DFT code, r²SCAN+rVV10 single point with Bader charges (5 atoms, 392 k-points): 30 s on 4 vCPUs (AMD EPYC)."]}}